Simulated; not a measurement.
{"material": "amorphous SiO₂/largely crystalline HfO₂ with an oxide layer of Te, at 10.9×10¹⁴ cations/cm²", "family": "thinner and thicker dipole layers between amorphous silica and largely crystalline hafnia", "design": {"dopant": "Te", "codopant": null, "share": 50, "cations": 12}, "added_cations_1e14_per_cm2": {"Te": 10.88}, "method": "Learned potentials made this structure. NEP89 quenched the two films, and PET-MAD relaxed them, and then, with every mass set to 25 u, melted the middle of the stack at 5000 K, held it at 3200 K for 4.5 ps, cooled it to 1400 K in 9 ps and then to 100 K, and relaxed it. r²SCAN at 500 eV (PAW, Γ point, dipole correction) then relaxed it for up to 12 steps, towards 0.12 eV/Å. Atoms tagged 0 stayed where the potentials put them, and those tagged 2 moved as one body. The undoped stacks' and crystalline oxides' values were calculated beforehand in the DFT code, with the same PAW files. A threshold shift is the vacuum step of a blank, which is the same stack with a layer of HfO₂, less this stack's. The blank's layer has as many cations as this one. What HSE06 adds to the blank is taken from a blank with eight. No cell was tested for whether bonds still join the silica to the hafnia.", "check_against_measurements": "At this dose the method failed its check. With La, Al and Y, mean shifts from the blank were 0.37 V off, where predicting no shift gives 0.29, though the three came out in the measured order. From the stack with no layer, which wasn't the check's zero, they were 0.20 V off. The measured values were interpolated or scaled from other doses, and the other elements and quantities are unchecked at this one. No measured shift was compared for Te.", "limits": "There is no silicon channel, gate metal or fixed charge, and the layer was put at the interface by hand. The potentials have no explicit long-range electrostatics. PET-MAD's energies favour large dipoles more than r²SCAN's do, so it probably exaggerates differences between layers. The slab's free faces can set its gap. The melt's height is fixed by an assumed volume for each oxide, which the added thickness mostly repeats.", "note": "This is one small glass. Its step scatters from glass to glass by 0.6 to 1.2 V, depending on the layer, so only the mean of many is a prediction. A state's shares are as the DFT code divides it among the atoms, and another division would give other shares.", "zero_of_the_shifts": "The blank only adds HfO₂ to HfO₂, which should shift nothing, yet its vacuum step lies 0.41 ± 0.05 V from that of the stack with no layer, for an unknown cause. So the zero of these shifts is unsure by about that much, and those from the blank were mostly more negative than the measured ones.", "threshold_shift_of_all_cells_V": {"mean": -0.941, "standard_error": 0.08, "cells": 128, "mean_from_the_stack_with_no_layer": -0.531}, "r2SCAN": {"vacuum_step_hafnia_less_silica_eV": -0.37, "slab_gap_eV": 3.255, "highest_filled_state_shares": {"O": 0.72, "Si": 0.0, "Hf": 0.04, "Te": 0.25}, "lowest_empty_state_shares": {"O": 0.44, "Si": 0.03, "Hf": 0.0, "Te": 0.52}, "threshold_shift_V": -1.18, "largest_force_left_eV_per_angstrom": 0.057, "dopants": {"Te": {"effective_coordination_number": 3.28, "oxygen_bond_angstrom": 1.918, "share_of_its_oxygens_on_Si": 0.16, "share_of_its_oxygens_on_Hf": 0.68}}, "Si_O_Si_bridges": 45, "oxygens_on_one_Si": 6, "O_O_bonds": 0}, "structure_from_the_learned_potentials": {"cell_angstrom": [10.5, 10.5, 32.0], "elements": "O Si O Si O O O Si O O Si Si O O Si Si O Si O Si O O O O O O Si O O Si Si O Si O O O O O O O O O Si O Si Si Si Si O O O O O O O O Si Si O O O O Si Si O O Si O O O O Si O O Hf O Hf O O O O O O O Hf Hf O Hf O O O O O O O O O O O Hf O Hf O O O Hf Hf O Hf O Hf O O O O Hf O O O O O Hf Hf Hf O Hf O Hf O O O O O Hf Hf O Hf Hf Hf O Hf O Hf O O Te O O Te O Te O Te O O O O O O Te Te O O O O O Te Te O O O Te O Te Te O O Te O O", "tags": "100110101110011100010110001110011100100000011001011110001000101100111110121121111111111222122111222222212111222122212121222111112221211222211122111111111111111111111111111111111111", "positions_angstrom": [[5.883, 1.349, 12.284], [8.084, 5.656, 6.656], [2.458, 1.23, 7.852], [9.089, 1.856, 13.68], [4.031, 6.1, 9.988], [4.621, 7.228, 5.561], [2.464, 3.202, 9.873], [8.967, 0.831, 7.24], [3.918, 7.254, 12.304], [3.688, 0.173, 11.263], [2.91, 3.505, 11.372], [7.81, 8.662, 6.857], [7.625, 8.585, 8.491], [8.292, 6.886, 10.568], [3.048, 6.378, 11.252], [6.606, 9.189, 9.61], [8.011, 5.58, 8.284], [2.859, 3.557, 5.823], [8.404, 7.239, 6.329], [8.064, 6.886, 12.18], [5.014, 1.647, 7.299], [8.617, 8.326, 12.692], [2.27, 2.399, 15.96], [6.356, 9.006, 6.226], [0.539, 3.223, 8.021], [4.599, 8.04, 8.024], [5.892, 2.642, 11.285], [9.258, 4.498, 10.371], [5.658, 8.185, 10.456], [5.016, 5.669, 5.975], [3.93, 6.607, 8.451], [7.457, 9.94, 10.797], [1.225, 7.402, 9.247], [2.517, 4.99, 11.873], [9.648, 1.973, 6.292], [4.716, 5.544, 7.553], [8.262, 0.609, 16.467], [10.43, 6.488, 9.008], [6.643, 5.344, 5.891], [5.637, 10.237, 8.814], [2.336, 6.854, 8.208], [2.965, 3.714, 7.434], [6.07, 1.26, 8.446], [7.092, 3.639, 11.652], [5.376, 7.919, 12.025], [10.417, 3.417, 6.502], [4.815, 8.59, 6.495], [8.658, 9.749, 11.881], [9.85, 0.458, 8.535], [9.98, 9.728, 10.982], [10.352, 7.309, 15.947], [8.676, 5.491, 12.731], [1.763, 7.222, 10.779], [3.967, 4.629, 5.228], [7.546, 1.38, 7.798], [0.984, 8.976, 9.1], [4.739, 0.245, 12.577], [3.644, 0.997, 6.71], [3.87, 9.921, 6.28], [9.304, 4.615, 6.271], [4.5, 3.402, 11.537], [1.226, 3.705, 5.519], [9.016, 5.866, 9.517], [8.627, 4.118, 11.82], [8.76, 9.914, 6.452], [3.258, 1.998, 5.463], [0.264, 10.292, 9.679], [5.455, 9.315, 12.85], [5.999, 2.208, 9.741], [6.486, 6.883, 12.568], [8.742, 0.417, 12.995], [2.073, 2.758, 8.387], [3.478, 8.209, 15.507], [3.266, 9.107, 24.95], [6.921, 3.343, 19.376], [8.227, 0.076, 22.489], [1.514, 7.993, 25.236], [6.755, 9.441, 19.621], [0.932, 10.186, 21.727], [4.47, 7.923, 22.992], [1.591, 9.498, 17.031], [4.077, 9.284, 20.483], [5.076, 2.452, 23.121], [6.476, 1.48, 20.445], [2.064, 5.394, 19.785], [3.162, 6.189, 22.668], [1.188, 5.295, 22.961], [10.264, 0.08, 26.338], [8.513, 4.177, 26.765], [5.012, 4.177, 26.772], [6.615, 7.106, 21.604], [8.516, 1.371, 26.713], [1.516, 9.431, 26.762], [0.492, 6.266, 18.8], [6.943, 3.782, 21.465], [0.726, 0.933, 19.074], [10.263, 9.107, 24.949], [8.513, 9.429, 26.764], [5.013, 6.62, 26.715], [3.265, 5.327, 26.341], [10.261, 1.33, 24.754], [3.266, 0.076, 26.341], [1.511, 6.621, 26.707], [4.892, 2.932, 19.151], [1.51, 1.373, 26.711], [10.034, 0.79, 22.664], [10.322, 3.806, 22.403], [3.683, 5.661, 18.538], [6.764, 0.078, 26.341], [3.266, 3.857, 24.95], [8.512, 2.742, 25.239], [10.312, 3.125, 17.117], [6.76, 3.858, 24.951], [3.266, 1.33, 24.759], [5.014, 9.428, 26.768], [10.401, 2.816, 19.185], [6.758, 6.581, 24.759], [3.61, 1.312, 20.931], [6.761, 9.109, 24.949], [1.393, 2.533, 23.089], [10.264, 6.579, 24.754], [8.512, 7.992, 25.238], [6.762, 5.326, 26.343], [8.067, 0.092, 18.521], [4.898, 5.258, 23.026], [6.833, 1.698, 22.397], [8.979, 5.314, 22.733], [7.624, 8.8, 21.342], [1.517, 4.179, 26.764], [3.265, 6.58, 24.757], [5.017, 1.371, 26.717], [9.526, 9.241, 17.806], [8.515, 6.618, 26.708], [4.887, 0.432, 19.45], [6.777, 5.483, 22.628], [10.265, 3.855, 24.949], [5.014, 7.99, 25.24], [1.516, 2.741, 25.237], [10.265, 5.327, 26.338], [8.665, 2.566, 23.174], [3.299, 2.669, 22.234], [8.804, 8.017, 23.078], [5.013, 2.74, 25.241], [6.762, 1.332, 24.757], [9.249, 9.944, 20.261], [0.718, 3.274, 15.503], [1.297, 0.844, 10.355], [3.476, 5.32, 15.611], [3.394, 9.956, 16.514], [9.468, 2.922, 12.489], [2.038, 0.59, 12.21], [8.851, 4.448, 19.216], [10.378, 6.874, 22.578], [6.417, 5.397, 19.118], [8.844, 7.317, 20.23], [2.117, 2.486, 12.374], [6.963, 3.289, 17.169], [3.601, 0.596, 13.664], [2.068, 3.504, 18.697], [4.626, 6.678, 15.334], [10.36, 9.106, 16.084], [8.544, 1.976, 19.002], [2.623, 6.908, 20.893], [5.867, 10.168, 22.306], [3.104, 4.392, 21.345], [1.532, 7.826, 23.211], [3.629, 3.073, 17.679], [6.793, 1.764, 16.102], [0.499, 4.267, 20.577], [4.238, 9.284, 18.017], [6.216, 0.761, 17.862], [9.105, 6.291, 18.676], [7.924, 2.509, 14.556], [0.62, 9.749, 19.87], [4.009, 9.66, 22.313], [10.069, 2.103, 21.201], [10.492, 1.698, 14.537], [5.178, 6.78, 18.872], [5.645, 6.923, 16.987], [3.474, 1.166, 17.996]]}, "structure_after_r2SCAN": {"cell_angstrom": [10.5, 10.5, 32.0], "elements": "O Si O Si O O O Si O O Si Si O O Si Si O Si O Si O O O O O O Si O O Si Si O Si O O O O O O O O O Si O Si Si Si Si O O O O O O O O Si Si O O O O Si Si O O Si O O O O Si O O Hf O Hf O O O O O O O Hf Hf O Hf O O O O O O O O O O O Hf O Hf O O O Hf Hf O Hf O Hf O O O O Hf O O O O O Hf Hf Hf O Hf O Hf O O O O O Hf Hf O Hf Hf Hf O Hf O Hf O O Te O O Te O Te O Te O O O O O O Te Te O O O O O Te Te O O O Te O Te Te O O Te O O", "tags": "100110101110011100010110001110011100100000011001011110001000101100111110121121111111111222122111222222212111222122212121222111112221211222211122111111111111111111111111111111111111", "positions_angstrom": [[5.857, 1.341, 12.27], [8.084, 5.656, 6.656], [2.458, 1.23, 7.852], [9.106, 1.765, 13.695], [4.022, 6.083, 9.978], [4.621, 7.228, 5.561], [2.46, 3.196, 9.87], [8.967, 0.831, 7.24], [3.916, 7.239, 12.288], [3.673, 0.149, 11.25], [2.904, 3.492, 11.377], [7.81, 8.662, 6.857], [7.625, 8.585, 8.491], [8.282, 6.858, 10.57], [3.042, 6.366, 11.247], [6.596, 9.178, 9.61], [8.011, 5.58, 8.284], [2.859, 3.557, 5.823], [8.404, 7.239, 6.329], [8.056, 6.859, 12.184], [5.014, 1.647, 7.299], [8.618, 8.297, 12.683], [2.202, 1.658, 16.063], [6.356, 9.006, 6.226], [0.539, 3.223, 8.021], [4.599, 8.04, 8.024], [5.882, 2.638, 11.284], [9.258, 4.474, 10.382], [5.658, 8.164, 10.452], [5.016, 5.669, 5.975], [3.93, 6.607, 8.451], [7.453, 9.923, 10.782], [1.224, 7.405, 9.25], [2.509, 4.979, 11.868], [9.648, 1.973, 6.292], [4.716, 5.544, 7.553], [8.389, 0.079, 16.38], [10.43, 6.488, 9.008], [6.643, 5.344, 5.891], [5.637, 10.237, 8.814], [2.336, 6.854, 8.208], [2.965, 3.714, 7.434], [6.07, 1.26, 8.446], [7.083, 3.63, 11.656], [5.371, 7.904, 12.028], [10.417, 3.417, 6.502], [4.815, 8.59, 6.495], [8.654, 9.707, 11.857], [9.85, 0.458, 8.535], [9.974, 9.68, 10.96], [10.388, 6.773, 15.606], [8.667, 5.47, 12.735], [1.762, 7.216, 10.775], [3.967, 4.629, 5.228], [7.546, 1.38, 7.798], [0.984, 8.976, 9.1], [4.723, 0.226, 12.562], [3.644, 0.997, 6.71], [3.87, 9.921, 6.28], [9.304, 4.615, 6.271], [4.498, 3.414, 11.524], [1.226, 3.705, 5.519], [9.021, 5.847, 9.529], [8.624, 4.095, 11.84], [8.76, 9.914, 6.452], [3.258, 1.998, 5.463], [0.259, 10.286, 9.682], [5.456, 9.306, 12.833], [5.997, 2.21, 9.736], [6.478, 6.866, 12.571], [8.718, 0.385, 12.936], [2.073, 2.758, 8.387], [3.646, 7.427, 15.416], [3.37, 8.335, 24.915], [6.961, 2.581, 19.389], [8.362, -0.678, 22.39], [1.618, 7.221, 25.201], [6.84, 8.738, 19.545], [0.982, 9.43, 21.616], [4.561, 7.145, 22.947], [1.721, 8.653, 16.962], [4.184, 8.501, 20.428], [5.166, 1.665, 23.08], [6.554, 0.72, 20.42], [2.13, 4.62, 19.771], [3.271, 5.384, 22.645], [1.282, 4.532, 22.944], [10.369, -0.692, 26.304], [8.618, 3.405, 26.73], [5.116, 3.405, 26.737], [6.741, 6.366, 21.6], [8.62, 0.599, 26.679], [1.621, 8.659, 26.727], [0.563, 5.48, 18.722], [7.047, 2.997, 21.48], [0.748, 0.189, 18.96], [10.368, 8.335, 24.914], [8.617, 8.657, 26.73], [5.118, 5.848, 26.68], [3.37, 4.555, 26.306], [10.366, 0.558, 24.719], [3.37, -0.696, 26.306], [1.615, 5.849, 26.672], [4.929, 2.08, 19.133], [1.614, 0.601, 26.676], [10.152, 0.048, 22.642], [10.411, 3.053, 22.382], [3.699, 4.89, 18.472], [6.869, -0.694, 26.306], [3.371, 3.085, 24.915], [8.617, 1.97, 25.204], [10.335, 2.616, 17.141], [6.864, 3.086, 24.916], [3.37, 0.558, 24.724], [5.119, 8.656, 26.733], [10.448, 2.088, 19.176], [6.863, 5.809, 24.724], [3.704, 0.505, 20.897], [6.866, 8.337, 24.914], [1.468, 1.742, 23.047], [10.368, 5.807, 24.719], [8.617, 7.221, 25.203], [6.867, 4.554, 26.308], [8.163, -0.625, 18.399], [5.016, 4.487, 22.991], [6.936, 0.936, 22.37], [9.073, 4.563, 22.725], [7.714, 8.058, 21.261], [1.621, 3.407, 26.729], [3.37, 5.808, 24.722], [5.122, 0.599, 26.682], [9.586, 8.544, 17.607], [8.62, 5.846, 26.674], [5.012, -0.351, 19.405], [6.893, 4.738, 22.615], [10.37, 3.083, 24.914], [5.118, 7.218, 25.205], [1.62, 1.969, 25.202], [10.369, 4.555, 26.303], [8.785, 1.789, 23.14], [3.388, 1.851, 22.2], [8.941, 7.276, 23.025], [5.118, 1.968, 25.206], [6.867, 0.56, 24.722], [9.326, 9.156, 20.103], [0.879, 2.854, 15.633], [1.277, 0.843, 10.362], [3.28, 4.543, 15.597], [3.505, 9.15, 16.458], [9.425, 2.908, 12.557], [2.039, 0.562, 12.217], [8.878, 3.713, 19.262], [10.487, 6.12, 22.542], [6.381, 4.607, 19.178], [8.893, 6.564, 20.117], [2.138, 2.45, 12.367], [6.958, 2.632, 17.227], [3.571, 0.547, 13.644], [2.156, 2.697, 18.719], [4.565, 5.76, 15.264], [10.492, 8.524, 15.939], [8.604, 1.242, 18.957], [2.741, 6.108, 20.863], [5.971, 9.375, 22.253], [3.179, 3.589, 21.339], [1.611, 7.067, 23.167], [3.673, 2.232, 17.667], [6.889, 1.186, 16.07], [0.554, 3.542, 20.553], [4.373, 8.468, 17.924], [6.305, 0.028, 17.763], [9.182, 5.496, 18.619], [7.956, 2.254, 14.682], [0.693, 9.019, 19.774], [4.122, 8.868, 22.253], [10.16, 1.352, 21.158], [10.545, 1.521, 14.444], [5.201, 5.974, 18.772], [5.649, 5.923, 16.877], [3.537, 0.325, 17.942]]}, "run_times": ["melt and quench of 2 cells with the learned potential PET-MAD, 64 runs (180 atoms): 2,871 to 10,060 s each on 4 vCPUs (AMD EPYC, Intel Xeon).", "r²SCAN relaxation, 128 runs (180 atoms): 181 to 1,734 s each on 16 vCPUs (AMD EPYC, Intel Xeon).", "HSE06 single point, 4 runs (180 atoms): 1,315 to 2,470 s each on 16 vCPUs (Intel Xeon)."]}